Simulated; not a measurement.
{"series": "Lone atoms going under Rh(111)", "what_changes": "the guest", "about": "These values are gathered from the members' own records, and the series may have further members that aren't given here. A pair of members is compared in the methods that have both. The methods disagree on it if two put it in opposite orders, each by more than any stated margin, and it's otherwise too close to tell if one is within that margin. Signs are counted likewise. A percentage is null where the mean size is within the margin. Agreement between methods doesn't show that they're right.", "quantities": [{"quantity": "the shallow state's energy over that on the face, in eV", "methods_and_checks": ["Plane-wave PAW DFT in VASP 6.6.1, with its usual datasets at 450 eV. rev-vdW-DF2 made the structures, from the proposals of the learned potential PET-MAD. RPBE, BEEF-vdW and r²SCAN+rVV10 are single points on those, with all lengths scaled to each one's own lattice. The face is an ideal one, in a small cell with no other defect, and energies are electronic unless they say otherwise. The shallow zone is the first 2 to 3 Å under the face, and the deep one the next as many. The values are for one atom going under, while any others stay on the face. Our check against measurements, mostly quoted ones, had only lone atoms in pure metals, with no halogen and only two on a lattice site. It added the interstitials' zero-point energies. For the deepest H's energy against the enthalpy of solution in the bulk, in 14 cases (H), rev-vdW-DF2 was off by a mean 0.11 eV (24% of their mean size), and by 21% in the changes between them, which met our mark. The first figure is 42% in RPBE, 52% in BEEF-vdW and 23% in r²SCAN+rVV10. For the face's state against the deepest, beside the enthalpy of segregation, in 15 cases (C, S, Si and H), rev-vdW-DF2 was off by a mean 0.29 eV (23% of their mean size), and by 56% in the changes between them, which missed our mark. The first figure is 25% in RPBE, 25% in BEEF-vdW and 30% in r²SCAN+rVV10. Those on a lattice site were off by 0.70 eV (50%) and 0.75 eV (79%), against measurements that we had marked beforehand as weak. For the barriers against measured ones, most of which are of diffusion in the bulk and were set beside the inner hop's, in 15 cases (C, H, N and O), rev-vdW-DF2 was off by a mean 0.24 eV (18% of their mean size), and by 34% in the changes between them, which missed our mark. The first figure is 17% in RPBE, 19% in BEEF-vdW and 19% in r²SCAN+rVV10."], "members": [{"member": "H", "rev-vdW-DF2": 0.76, "RPBE": 0.68, "BEEF-vdW": 0.69, "r²SCAN+rVV10": 0.79}, {"member": "B", "rev-vdW-DF2": -0.25, "RPBE": -0.38, "BEEF-vdW": -0.43, "r²SCAN+rVV10": -0.21}, {"member": "C", "rev-vdW-DF2": 0.25, "RPBE": 0.28, "BEEF-vdW": 0.22, "r²SCAN+rVV10": 0.34}, {"member": "N", "rev-vdW-DF2": 1.36, "RPBE": 1.38, "BEEF-vdW": 1.29, "r²SCAN+rVV10": 1.38}, {"member": "O", "rev-vdW-DF2": 2.91, "RPBE": 2.92, "BEEF-vdW": 2.73, "r²SCAN+rVV10": 2.85}, {"member": "S", "note": "The shallow state has one of the film's atoms 1.5 Å off its site, so its energy includes that rearrangement. The top before the deep state is mainly a motion of other atoms than the one that goes in, so its prefactors are rough.", "rev-vdW-DF2": 2.46, "RPBE": 2.32, "BEEF-vdW": 2.23, "r²SCAN+rVV10": 2.5}], "agreement": {"margin": 0.05, "all methods": {"on_each_member's_sign": {"agree": 6, "disagree": 0}, "on_each_pair's_order": {"agree": 15, "disagree": 0}}, "RPBE against rev-vdW-DF2": {"on_each_member's_sign": {"agree": 6, "disagree": 0}, "on_each_pair's_order": {"agree": 15, "disagree": 0}, "mean_difference": -0.0483, "mean_absolute_difference_as_percent_of_the_mean_size": 5.1, "mean_absolute_difference_in_changes_between_members_as_percent_of_their_mean_size": 6.0}, "BEEF-vdW against rev-vdW-DF2": {"on_each_member's_sign": {"agree": 6, "disagree": 0}, "on_each_pair's_order": {"agree": 15, "disagree": 0}, "mean_difference": -0.127, "mean_absolute_difference_as_percent_of_the_mean_size": 9.5, "mean_absolute_difference_in_changes_between_members_as_percent_of_their_mean_size": 6.3}, "r²SCAN+rVV10 against rev-vdW-DF2": {"on_each_member's_sign": {"agree": 6, "disagree": 0}, "on_each_pair's_order": {"agree": 15, "disagree": 0}, "mean_difference": 0.0267, "mean_absolute_difference_as_percent_of_the_mean_size": 3.5, "mean_absolute_difference_in_changes_between_members_as_percent_of_their_mean_size": 3.6}}}, {"quantity": "the deep state's energy over that on the face, in eV", "methods_and_checks": ["Plane-wave PAW DFT in VASP 6.6.1, with its usual datasets at 450 eV. rev-vdW-DF2 made the structures, from the proposals of the learned potential PET-MAD. RPBE, BEEF-vdW and r²SCAN+rVV10 are single points on those, with all lengths scaled to each one's own lattice. The face is an ideal one, in a small cell with no other defect, and energies are electronic unless they say otherwise. The shallow zone is the first 2 to 3 Å under the face, and the deep one the next as many. The values are for one atom going under, while any others stay on the face. Our check against measurements, mostly quoted ones, had only lone atoms in pure metals, with no halogen and only two on a lattice site. It added the interstitials' zero-point energies. For the deepest H's energy against the enthalpy of solution in the bulk, in 14 cases (H), rev-vdW-DF2 was off by a mean 0.11 eV (24% of their mean size), and by 21% in the changes between them, which met our mark. The first figure is 42% in RPBE, 52% in BEEF-vdW and 23% in r²SCAN+rVV10. For the face's state against the deepest, beside the enthalpy of segregation, in 15 cases (C, S, Si and H), rev-vdW-DF2 was off by a mean 0.29 eV (23% of their mean size), and by 56% in the changes between them, which missed our mark. The first figure is 25% in RPBE, 25% in BEEF-vdW and 30% in r²SCAN+rVV10. Those on a lattice site were off by 0.70 eV (50%) and 0.75 eV (79%), against measurements that we had marked beforehand as weak. For the barriers against measured ones, most of which are of diffusion in the bulk and were set beside the inner hop's, in 15 cases (C, H, N and O), rev-vdW-DF2 was off by a mean 0.24 eV (18% of their mean size), and by 34% in the changes between them, which missed our mark. The first figure is 17% in RPBE, 19% in BEEF-vdW and 19% in r²SCAN+rVV10."], "members": [{"member": "H", "rev-vdW-DF2": 0.88, "RPBE": 0.8, "BEEF-vdW": 0.8, "r²SCAN+rVV10": 0.92}, {"member": "B", "rev-vdW-DF2": 0.13, "RPBE": -0.03, "BEEF-vdW": -0.09, "r²SCAN+rVV10": 0.2}, {"member": "C", "rev-vdW-DF2": 0.68, "RPBE": 0.67, "BEEF-vdW": 0.61, "r²SCAN+rVV10": 0.81}, {"member": "N", "rev-vdW-DF2": 2.16, "RPBE": 2.23, "BEEF-vdW": 2.11, "r²SCAN+rVV10": 2.29}, {"member": "O", "rev-vdW-DF2": 3.35, "RPBE": 3.31, "BEEF-vdW": 3.17, "r²SCAN+rVV10": 3.33}, {"member": "F", "note": "The deep state isn't the lowest that was found. A structure with one of the film's atoms moved by over 1.5 Å lies 0.27 eV lower, in rev-vdW-DF2 on the structures' mesh, and such structures weren't sought for themselves. The top before the deep state has a minimum on its inner side that lies 0.27 eV under that side's state, so the barrier from there is that much higher.", "rev-vdW-DF2": 5.2, "RPBE": 5.11, "BEEF-vdW": 4.98, "r²SCAN+rVV10": 5.26}, {"member": "Si", "note": "The deep state isn't the lowest that was found. A structure with one of the film's atoms moved by over 1.5 Å lies 0.65 eV lower, in rev-vdW-DF2 on the structures' mesh, and such structures weren't sought for themselves.", "rev-vdW-DF2": 2.94, "RPBE": 2.38, "BEEF-vdW": 2.34, "r²SCAN+rVV10": 2.92}, {"member": "P", "rev-vdW-DF2": 3.05, "RPBE": 2.6, "BEEF-vdW": 2.52, "r²SCAN+rVV10": 3.06}, {"member": "S", "note": "The shallow state has one of the film's atoms 1.5 Å off its site, so its energy includes that rearrangement. The top before the deep state is mainly a motion of other atoms than the one that goes in, so its prefactors are rough.", "rev-vdW-DF2": 4.48, "RPBE": 4.12, "BEEF-vdW": 4.05, "r²SCAN+rVV10": 4.58}, {"member": "Cl", "note": "The deep state isn't the lowest that was found. A structure with one of the film's atoms moved by over 1.5 Å lies 1.12 eV lower, in rev-vdW-DF2 on the structures' mesh, and such structures weren't sought for themselves.", "rev-vdW-DF2": 7.45, "RPBE": 7.19, "BEEF-vdW": 7.16, "r²SCAN+rVV10": 7.76}], "agreement": {"margin": 0.05, "all methods": {"on_each_member's_sign": {"agree": 9, "disagree": 1}, "on_each_pair's_order": {"agree": 45, "disagree": 0}}, "RPBE against rev-vdW-DF2": {"on_each_member's_sign": {"agree": 9, "disagree": 0, "too_close_to_tell": 1}, "on_each_pair's_order": {"agree": 45, "disagree": 0}, "mean_difference": -0.194, "mean_absolute_difference_as_percent_of_the_mean_size": 6.9, "mean_absolute_difference_in_changes_between_members_as_percent_of_their_mean_size": 9.2}, "BEEF-vdW against rev-vdW-DF2": {"on_each_member's_sign": {"agree": 9, "disagree": 1}, "on_each_pair's_order": {"agree": 45, "disagree": 0}, "mean_difference": -0.267, "mean_absolute_difference_as_percent_of_the_mean_size": 8.8, "mean_absolute_difference_in_changes_between_members_as_percent_of_their_mean_size": 8.6}, "r²SCAN+rVV10 against rev-vdW-DF2": {"on_each_member's_sign": {"agree": 10, "disagree": 0}, "on_each_pair's_order": {"agree": 45, "disagree": 0}, "mean_difference": 0.081, "mean_absolute_difference_as_percent_of_the_mean_size": 2.9, "mean_absolute_difference_in_changes_between_members_as_percent_of_their_mean_size": 4.0}}}, {"quantity": "the barrier from the face to the shallow state, in eV", "methods_and_checks": ["Plane-wave PAW DFT in VASP 6.6.1, with its usual datasets at 450 eV. rev-vdW-DF2 made the structures, from the proposals of the learned potential PET-MAD. RPBE, BEEF-vdW and r²SCAN+rVV10 are single points on those, with all lengths scaled to each one's own lattice. The face is an ideal one, in a small cell with no other defect, and energies are electronic unless they say otherwise. The shallow zone is the first 2 to 3 Å under the face, and the deep one the next as many. The values are for one atom going under, while any others stay on the face. Our check against measurements, mostly quoted ones, had only lone atoms in pure metals, with no halogen and only two on a lattice site. It added the interstitials' zero-point energies. For the deepest H's energy against the enthalpy of solution in the bulk, in 14 cases (H), rev-vdW-DF2 was off by a mean 0.11 eV (24% of their mean size), and by 21% in the changes between them, which met our mark. The first figure is 42% in RPBE, 52% in BEEF-vdW and 23% in r²SCAN+rVV10. For the face's state against the deepest, beside the enthalpy of segregation, in 15 cases (C, S, Si and H), rev-vdW-DF2 was off by a mean 0.29 eV (23% of their mean size), and by 56% in the changes between them, which missed our mark. The first figure is 25% in RPBE, 25% in BEEF-vdW and 30% in r²SCAN+rVV10. Those on a lattice site were off by 0.70 eV (50%) and 0.75 eV (79%), against measurements that we had marked beforehand as weak. For the barriers against measured ones, most of which are of diffusion in the bulk and were set beside the inner hop's, in 15 cases (C, H, N and O), rev-vdW-DF2 was off by a mean 0.24 eV (18% of their mean size), and by 34% in the changes between them, which missed our mark. The first figure is 17% in RPBE, 19% in BEEF-vdW and 19% in r²SCAN+rVV10."], "members": [{"member": "H", "rev-vdW-DF2": 0.79, "RPBE": 0.71, "BEEF-vdW": 0.72, "r²SCAN+rVV10": 0.81}, {"member": "B", "rev-vdW-DF2": 1.3, "RPBE": 1.1, "BEEF-vdW": 1.1, "r²SCAN+rVV10": 1.32}, {"member": "C", "rev-vdW-DF2": 1.11, "RPBE": 0.99, "BEEF-vdW": 0.96, "r²SCAN+rVV10": 1.13}, {"member": "N", "rev-vdW-DF2": 1.46, "RPBE": 1.42, "BEEF-vdW": 1.38, "r²SCAN+rVV10": 1.49}, {"member": "O", "rev-vdW-DF2": 3.38, "RPBE": 3.37, "BEEF-vdW": 3.14, "r²SCAN+rVV10": 3.4}, {"member": "S", "note": "The shallow state has one of the film's atoms 1.5 Å off its site, so its energy includes that rearrangement. The top before the deep state is mainly a motion of other atoms than the one that goes in, so its prefactors are rough.", "rev-vdW-DF2": 2.65, "RPBE": 2.46, "BEEF-vdW": 2.42, "r²SCAN+rVV10": 2.69}], "agreement": {"margin": 0.05, "all methods": {"on_each_member's_sign": {"agree": 6, "disagree": 0}, "on_each_pair's_order": {"agree": 15, "disagree": 0}}, "RPBE against rev-vdW-DF2": {"on_each_member's_sign": {"agree": 6, "disagree": 0}, "on_each_pair's_order": {"agree": 15, "disagree": 0}, "mean_difference": -0.107, "mean_absolute_difference_as_percent_of_the_mean_size": 6.0, "mean_absolute_difference_in_changes_between_members_as_percent_of_their_mean_size": 8.1}, "BEEF-vdW against rev-vdW-DF2": {"on_each_member's_sign": {"agree": 6, "disagree": 0}, "on_each_pair's_order": {"agree": 15, "disagree": 0}, "mean_difference": -0.162, "mean_absolute_difference_as_percent_of_the_mean_size": 9.1, "mean_absolute_difference_in_changes_between_members_as_percent_of_their_mean_size": 7.6}, "r²SCAN+rVV10 against rev-vdW-DF2": {"on_each_member's_sign": {"agree": 6, "disagree": 0}, "on_each_pair's_order": {"agree": 15, "disagree": 0}, "mean_difference": 0.025, "mean_absolute_difference_as_percent_of_the_mean_size": 1.4, "mean_absolute_difference_in_changes_between_members_as_percent_of_their_mean_size": 0.7}}}, {"quantity": "the barrier from the shallow state to the deep state, in eV", "methods_and_checks": ["Plane-wave PAW DFT in VASP 6.6.1, with its usual datasets at 450 eV. rev-vdW-DF2 made the structures, from the proposals of the learned potential PET-MAD. RPBE, BEEF-vdW and r²SCAN+rVV10 are single points on those, with all lengths scaled to each one's own lattice. The face is an ideal one, in a small cell with no other defect, and energies are electronic unless they say otherwise. The shallow zone is the first 2 to 3 Å under the face, and the deep one the next as many. The values are for one atom going under, while any others stay on the face. Our check against measurements, mostly quoted ones, had only lone atoms in pure metals, with no halogen and only two on a lattice site. It added the interstitials' zero-point energies. For the deepest H's energy against the enthalpy of solution in the bulk, in 14 cases (H), rev-vdW-DF2 was off by a mean 0.11 eV (24% of their mean size), and by 21% in the changes between them, which met our mark. The first figure is 42% in RPBE, 52% in BEEF-vdW and 23% in r²SCAN+rVV10. For the face's state against the deepest, beside the enthalpy of segregation, in 15 cases (C, S, Si and H), rev-vdW-DF2 was off by a mean 0.29 eV (23% of their mean size), and by 56% in the changes between them, which missed our mark. The first figure is 25% in RPBE, 25% in BEEF-vdW and 30% in r²SCAN+rVV10. Those on a lattice site were off by 0.70 eV (50%) and 0.75 eV (79%), against measurements that we had marked beforehand as weak. For the barriers against measured ones, most of which are of diffusion in the bulk and were set beside the inner hop's, in 15 cases (C, H, N and O), rev-vdW-DF2 was off by a mean 0.24 eV (18% of their mean size), and by 34% in the changes between them, which missed our mark. The first figure is 17% in RPBE, 19% in BEEF-vdW and 19% in r²SCAN+rVV10."], "members": [{"member": "H", "rev-vdW-DF2": 0.59, "RPBE": 0.55, "BEEF-vdW": 0.54, "r²SCAN+rVV10": 0.61}, {"member": "B", "rev-vdW-DF2": 2.95, "RPBE": 2.76, "BEEF-vdW": 2.74, "r²SCAN+rVV10": 3.08}, {"member": "C", "rev-vdW-DF2": 2.6, "RPBE": 2.38, "BEEF-vdW": 2.35, "r²SCAN+rVV10": 2.67}, {"member": "N", "rev-vdW-DF2": 2.61, "RPBE": 2.44, "BEEF-vdW": 2.4, "r²SCAN+rVV10": 2.74}, {"member": "O", "rev-vdW-DF2": 2.27, "RPBE": 2.04, "BEEF-vdW": 2.09, "r²SCAN+rVV10": 2.42}, {"member": "S", "note": "The shallow state has one of the film's atoms 1.5 Å off its site, so its energy includes that rearrangement. The top before the deep state is mainly a motion of other atoms than the one that goes in, so its prefactors are rough.", "rev-vdW-DF2": 2.85, "RPBE": 2.47, "BEEF-vdW": 2.55, "r²SCAN+rVV10": 2.85}], "agreement": {"margin": 0.05, "all methods": {"on_each_member's_sign": {"agree": 6, "disagree": 0}, "on_each_pair's_order": {"agree": 13, "disagree": 0, "too_close_to_tell": 2}}, "RPBE against rev-vdW-DF2": {"on_each_member's_sign": {"agree": 6, "disagree": 0}, "on_each_pair's_order": {"agree": 13, "disagree": 0, "too_close_to_tell": 2}, "mean_difference": -0.205, "mean_absolute_difference_as_percent_of_the_mean_size": 8.9, "mean_absolute_difference_in_changes_between_members_as_percent_of_their_mean_size": 14.1}, "BEEF-vdW against rev-vdW-DF2": {"on_each_member's_sign": {"agree": 6, "disagree": 0}, "on_each_pair's_order": {"agree": 14, "disagree": 0, "too_close_to_tell": 1}, "mean_difference": -0.2, "mean_absolute_difference_as_percent_of_the_mean_size": 8.7, "mean_absolute_difference_in_changes_between_members_as_percent_of_their_mean_size": 10.8}, "r²SCAN+rVV10 against rev-vdW-DF2": {"on_each_member's_sign": {"agree": 6, "disagree": 0}, "on_each_pair's_order": {"agree": 14, "disagree": 0, "too_close_to_tell": 1}, "mean_difference": 0.0833, "mean_absolute_difference_as_percent_of_the_mean_size": 3.6, "mean_absolute_difference_in_changes_between_members_as_percent_of_their_mean_size": 8.4}}}, {"quantity": "the barrier from the face to the deep state, in eV", "methods_and_checks": ["Plane-wave PAW DFT in VASP 6.6.1, with its usual datasets at 450 eV. rev-vdW-DF2 made the structures, from the proposals of the learned potential PET-MAD. RPBE, BEEF-vdW and r²SCAN+rVV10 are single points on those, with all lengths scaled to each one's own lattice. The face is an ideal one, in a small cell with no other defect, and energies are electronic unless they say otherwise. The shallow zone is the first 2 to 3 Å under the face, and the deep one the next as many. The values are for one atom going under, while any others stay on the face. Our check against measurements, mostly quoted ones, had only lone atoms in pure metals, with no halogen and only two on a lattice site. It added the interstitials' zero-point energies. For the deepest H's energy against the enthalpy of solution in the bulk, in 14 cases (H), rev-vdW-DF2 was off by a mean 0.11 eV (24% of their mean size), and by 21% in the changes between them, which met our mark. The first figure is 42% in RPBE, 52% in BEEF-vdW and 23% in r²SCAN+rVV10. For the face's state against the deepest, beside the enthalpy of segregation, in 15 cases (C, S, Si and H), rev-vdW-DF2 was off by a mean 0.29 eV (23% of their mean size), and by 56% in the changes between them, which missed our mark. The first figure is 25% in RPBE, 25% in BEEF-vdW and 30% in r²SCAN+rVV10. Those on a lattice site were off by 0.70 eV (50%) and 0.75 eV (79%), against measurements that we had marked beforehand as weak. For the barriers against measured ones, most of which are of diffusion in the bulk and were set beside the inner hop's, in 15 cases (C, H, N and O), rev-vdW-DF2 was off by a mean 0.24 eV (18% of their mean size), and by 34% in the changes between them, which missed our mark. The first figure is 17% in RPBE, 19% in BEEF-vdW and 19% in r²SCAN+rVV10."], "members": [{"member": "F", "note": "The deep state isn't the lowest that was found. A structure with one of the film's atoms moved by over 1.5 Å lies 0.27 eV lower, in rev-vdW-DF2 on the structures' mesh, and such structures weren't sought for themselves. The top before the deep state has a minimum on its inner side that lies 0.27 eV under that side's state, so the barrier from there is that much higher.", "rev-vdW-DF2": 6.82, "RPBE": 6.54, "BEEF-vdW": 6.39, "r²SCAN+rVV10": 6.99}, {"member": "Si", "note": "The deep state isn't the lowest that was found. A structure with one of the film's atoms moved by over 1.5 Å lies 0.65 eV lower, in rev-vdW-DF2 on the structures' mesh, and such structures weren't sought for themselves.", "rev-vdW-DF2": 3.28, "RPBE": 2.57, "BEEF-vdW": 2.64, "r²SCAN+rVV10": 3.21}, {"member": "P", "rev-vdW-DF2": 3.85, "RPBE": 3.31, "BEEF-vdW": 3.27, "r²SCAN+rVV10": 3.85}, {"member": "Cl", "note": "The deep state isn't the lowest that was found. A structure with one of the film's atoms moved by over 1.5 Å lies 1.12 eV lower, in rev-vdW-DF2 on the structures' mesh, and such structures weren't sought for themselves.", "rev-vdW-DF2": 7.59, "RPBE": 7.32, "BEEF-vdW": 7.27, "r²SCAN+rVV10": 7.91}], "agreement": {"margin": 0.05, "all methods": {"on_each_member's_sign": {"agree": 4, "disagree": 0}, "on_each_pair's_order": {"agree": 6, "disagree": 0}}, "RPBE against rev-vdW-DF2": {"on_each_member's_sign": {"agree": 4, "disagree": 0}, "on_each_pair's_order": {"agree": 6, "disagree": 0}, "mean_difference": -0.45, "mean_absolute_difference_as_percent_of_the_mean_size": 8.4, "mean_absolute_difference_in_changes_between_members_as_percent_of_their_mean_size": 9.9}, "BEEF-vdW against rev-vdW-DF2": {"on_each_member's_sign": {"agree": 4, "disagree": 0}, "on_each_pair's_order": {"agree": 6, "disagree": 0}, "mean_difference": -0.493, "mean_absolute_difference_as_percent_of_the_mean_size": 9.1, "mean_absolute_difference_in_changes_between_members_as_percent_of_their_mean_size": 7.0}, "r²SCAN+rVV10 against rev-vdW-DF2": {"on_each_member's_sign": {"agree": 4, "disagree": 0}, "on_each_pair's_order": {"agree": 6, "disagree": 0}, "mean_difference": 0.105, "mean_absolute_difference_as_percent_of_the_mean_size": 2.6, "mean_absolute_difference_in_changes_between_members_as_percent_of_their_mean_size": 8.4}}}]}